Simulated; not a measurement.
{"formula": "La2CuSbS5", "space_group": "Ima2", "property": "phonon spectrum", "method": {"name": "harmonic phonons by finite displacements in r²SCAN", "program": "Our DFT code for the forces and phonopy 4.13 for the interpolation, with our own scripts for the force constants and sums", "known_error": "In our tests of r²SCAN, 11 of 136 crystals with a measured structure had an imaginary mode, and in 7 crystals whose lowest mode was at 20i to 73i cm⁻¹, VASP's lay within 9 cm⁻¹ of it."}, "notes": ["The force constants are from frozen waves at 5 distinct wavevectors, on a superlattice that is at least 15 Å across.", "The LO–TO splitting is from Born charges and ε∞ found by perturbation theory in our DFT code with r²SCAN.", "The optical frequencies at Γ are without the shift of the longitudinal modes.", "The zone's boundary is listed only where a wave doubles the cell.", "The dispersion's lines are in the reciprocal axes of the conventional cell, and run from Γ up to the wave that doubles the primitive cell. A point with * is interpolated, which is least sure for the lowest branches, and can make a real mode imaginary. At ζ = 0 the longitudinal modes have their shift for that direction.", "A negative frequency is an imaginary one.", "Wavevectors q are in the reciprocal axes of the conventional cell. After ≡ comes the shortest equivalent one.", "The values leave out spin–orbit coupling.", "The remaining notes are on the crystal's structure and ground state.", "r²SCAN puts Cu's and Ag's filled d levels too high, so such a compound's gap is typically 0.6 to 1.1 eV too narrow, and can close."], "caution": "Some of these results are doubtful; see the notes after them.", "structure": {"cell": {"a": 13.302, "b": 7.603, "c": 7.71}, "sites": [["La", "4a", 0, 0, 0], ["La", "4b", 0.25, 0.1372, 0.387], ["Cu", "4a", 0, 0, 0.5357], ["Sb", "4b", 0.25, 0.6766, 0.2217], ["S", "4b", 0.25, 0.5111, 0.4994], ["S", "8c", 0.1019, 0.6574, 0.8327], ["S", "8c", 0.1044, 0.1815, 0.6717]], "relaxed_in": "r²SCAN", "starting_structure": "a calculated one from the Materials Project"}, "values": {"has_imaginary_modes": true, "most_imaginary_frequency_cm-1": -63, "most_imaginary_at": "q = (0, 0, 1) ≡ (1, 0, 0)", "highest_frequency_cm-1": 358, "optical_frequencies_at_gamma_cm-1": [22, 45, 52, 52, 58, 61, 72, 76, 77, 79, 83, 89, 97, 101, 102, 110, 124, 125, 127, 131, 131, 142, 144, 145, 148, 152, 160, 168, 178, 178, 181, 183, 185, 187, 208, 212, 212, 235, 238, 238, 252, 290, 298, 298, 299, 330, 331, 332, 339, 346, 348], "highest_longitudinal_frequency_at_gamma_cm-1": 354, "frequencies_at_zone_boundary_cm-1": {"q = (0, 0, 1) ≡ (1, 0, 0)": [-63, 48, 50, 55, 56, 61, 66, 67, 73, 79, 79, 80, 90, 91, 94, 94, 104, 110, 114, 116, 120, 129, 131, 134, 137, 145, 146, 155, 155, 158, 167, 170, 177, 180, 196, 203, 206, 209, 212, 224, 226, 230, 243, 252, 287, 287, 295, 302, 324, 331, 333, 347, 354, 355], "q = (0, 1/2, 1/2)": [-39, 43, 50, 51, 60, 62, 65, 65, 70, 74, 77, 81, 87, 87, 91, 94, 103, 106, 110, 120, 121, 122, 124, 132, 133, 136, 142, 144, 155, 167, 173, 178, 181, 183, 193, 195, 205, 205, 218, 223, 231, 236, 242, 249, 289, 296, 301, 312, 316, 324, 331, 343, 351, 358], "q = (1/2, 1/2, 0)": [26, 32, 44, 50, 58, 58, 59, 60, 70, 77, 78, 81, 81, 90, 94, 96, 100, 100, 106, 112, 114, 118, 127, 136, 143, 144, 152, 152, 165, 167, 174, 176, 176, 181, 182, 192, 202, 209, 213, 217, 234, 237, 246, 246, 292, 293, 307, 307, 325, 325, 336, 341, 352, 352], "q = (1/2, 0, 1/2)": [28, 28, 48, 48, 54, 54, 61, 61, 78, 78, 81, 81, 86, 86, 90, 90, 105, 105, 110, 110, 119, 119, 128, 128, 140, 140, 149, 149, 159, 159, 172, 172, 181, 181, 193, 193, 208, 208, 222, 222, 232, 232, 248, 248, 293, 293, 300, 300, 328, 328, 342, 342, 351, 351]}, "dispersion_cm-1": {"(ζ, 0, 0)": {"ζ = 0": [0, 0, 0, 36, 52, 52, 58, 61, 72, 75, 77, 79, 83, 89, 90, 97, 101, 103, 110, 124, 125, 127, 131, 133, 142, 144, 145, 149, 153, 160, 168, 178, 181, 183, 184, 185, 200, 212, 213, 232, 235, 238, 238, 251, 290, 298, 299, 309, 330, 332, 339, 344, 346, 348], "ζ = 1/2*": [-33, 32, 34, 45, 50, 57, 59, 70, 72, 73, 76, 78, 88, 89, 90, 97, 104, 108, 109, 120, 121, 127, 133, 136, 141, 144, 145, 149, 155, 164, 168, 173, 174, 182, 187, 194, 203, 211, 214, 226, 230, 236, 242, 251, 288, 294, 297, 305, 327, 328, 339, 346, 351, 352], "ζ = 1": [-63, 48, 50, 55, 56, 61, 66, 67, 73, 79, 79, 80, 90, 91, 94, 94, 104, 110, 114, 116, 120, 129, 131, 134, 137, 145, 146, 155, 155, 158, 167, 170, 177, 180, 196, 203, 206, 209, 212, 224, 226, 230, 243, 252, 287, 287, 295, 302, 324, 331, 333, 347, 354, 355]}, "(0, ζ, 0)": {"ζ = 0": [0, 0, 0, 22, 45, 52, 53, 58, 61, 72, 76, 77, 81, 83, 89, 97, 102, 106, 110, 125, 127, 131, 131, 131, 144, 145, 148, 152, 160, 168, 176, 178, 180, 181, 185, 187, 208, 212, 213, 218, 235, 238, 241, 252, 298, 298, 299, 310, 331, 331, 332, 339, 348, 350], "ζ = 1/2*": [-38, 41, 49, 52, 53, 58, 65, 68, 71, 73, 79, 82, 86, 87, 90, 97, 99, 102, 104, 105, 120, 120, 126, 136, 142, 145, 153, 153, 163, 166, 172, 174, 180, 180, 184, 192, 204, 210, 218, 218, 226, 236, 246, 248, 292, 296, 298, 314, 322, 327, 331, 345, 349, 355], "ζ = 1": [-63, 48, 50, 55, 56, 61, 66, 67, 73, 79, 79, 80, 90, 91, 94, 94, 104, 110, 114, 116, 120, 129, 131, 134, 137, 145, 146, 155, 155, 158, 167, 170, 177, 180, 196, 203, 206, 209, 212, 224, 226, 230, 243, 252, 287, 287, 295, 302, 324, 331, 333, 347, 354, 355]}, "(0, 0, ζ)": {"ζ = 0": [0, 0, 0, 22, 45, 52, 52, 59, 61, 72, 76, 79, 79, 83, 89, 97, 101, 102, 111, 124, 125, 127, 131, 131, 142, 145, 149, 152, 159, 160, 178, 178, 179, 183, 185, 187, 207, 208, 212, 228, 235, 238, 251, 260, 290, 298, 298, 299, 330, 331, 338, 339, 346, 354], "ζ = 1/2*": [-39, 41, 46, 47, 58, 60, 66, 68, 74, 76, 79, 82, 87, 87, 87, 95, 100, 105, 109, 111, 117, 121, 129, 130, 135, 142, 147, 152, 156, 157, 174, 176, 177, 183, 188, 198, 210, 210, 220, 225, 226, 231, 245, 256, 293, 294, 296, 299, 327, 331, 338, 345, 348, 352], "ζ = 1": [-63, 48, 50, 55, 56, 61, 66, 67, 73, 79, 79, 80, 90, 91, 94, 94, 104, 110, 114, 116, 120, 129, 131, 134, 137, 145, 146, 155, 155, 158, 167, 170, 177, 180, 196, 203, 206, 209, 212, 224, 226, 230, 243, 252, 287, 287, 295, 302, 324, 331, 333, 347, 354, 355]}}, "density_of_states": {"bin_width_cm-1": 20, "percent_of_modes": [0, 2, 7, 10, 9, 8, 8, 7, 7, 6, 6, 6, 4, 0, 5, 3, 5, 5], "percent_imaginary": 1.3}, "mean_frequency_cm-1": null, "zero_point_energy_meV_per_atom": null, "vibrational_entropy_J_per_K_mol_atoms": null, "isochoric_heat_capacity_J_per_K_mol_atoms": null}, "ground_state": {"method": "r²SCAN", "program": "our DFT code", "energy_above_hull_meV_per_atom": 2, "magnetic_order": "none"}, "notes_on_the_results": {"notes": ["There are imaginary modes at 2 of the 5 wavevectors that were calculated. The lowest calculated mode is 63i cm⁻¹ at the zone-boundary point q = (0, 0, 1) ≡ (1, 0, 0). It has 74% of its kinetic energy on S and 25% on La. S moves furthest. So the crystal would distort at 0 K, unless zero-point motion prevents it. Heat can make such a structure stable, which harmonic phonons can't show.", "The sums over the modes don't count as values, since they need every mode to be real. With every imaginary mode, which is 1.3% of all, taken as a real one of the same size, the sums over the zone give a mean frequency of 167 cm⁻¹, a zero-point energy of 31.1 meV per atom, and at 298 K an entropy of 35.7 and a heat capacity of 23.3 J/(K·mol of atoms). The lowest gap in the spectrum runs from 260 to 286 cm⁻¹."]}, "run_times": {"this_property": ["Our DFT code, r²SCAN single point (18 atoms, 4×4×4 k-mesh): 42 s on 4 vCPUs (AMD EPYC).", "Our DFT code, r²SCAN single point, 133 runs: from 16 s (18 atoms, 4×4×4 k-mesh) to 80 s (36 atoms, 32 k-points) on 16 vCPUs, summing to 79 min.", "Our DFT code, r²SCAN DFPT permittivity and Born charges with their ground state (18 atoms, 36 k-points, further k-points of its own for the field's response): 29 s on 16 vCPUs (AMD EPYC).", "phonopy, phonon spectrum and thermal properties from given force constants (18 atoms): 6 s on 4 vCPUs (AMD EPYC).", "phonopy, phonon density of states from given force constants (18 atoms): 3 s on 4 vCPUs (AMD EPYC).", "phonopy, phonon dispersion from given force constants (18 atoms): 2 s on 4 vCPUs (AMD EPYC).", "Together these used 21 vCPU-hours."]}}